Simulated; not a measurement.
{"formula": "Hf4GaP", "space_group": "P4/mcc", "property": "relaxed structure and formation energy", "method": {"name": "r²SCAN", "program": "dft", "known_error": "On alloys and other crystals with few anions or none in our tests, it missed measured formation enthalpies by 0.05 eV per atom and volumes by 1.5% on average. Its competing phases and elements may have used any of our builds. Put on one zero, their energies agreed within 0.13 meV per atom in nine of ten, but about one magnetic run in fifty ended in another state."}, "notes": ["A learned potential took the relaxation's first steps, and DFT finished it. No distortion of lower symmetry was looked for, except any that an order of spins or orbitals brings, so the crystal may be unstable against one.", "The values with spin–orbit coupling rest on a further run, with no atom moved. All the others leave it out.", "The hull is built from a list of measured and predicted phases of these elements, in the same method. Most of those were relaxed by a learned potential and then loosely by DFT, which in a few left the potential's cell as it was.", "In our tests the cohesive energies of 22 transition metals missed by 0.4 eV per atom on average, and a compound carries its elements' errors in proportion.", "The states at the Fermi level are averaged over about 0.1 eV."], "structure": {"cell": {"a": 6.514, "c": 5.243}, "sites": [["Hf", "8m", 0.1619, 0.3491, 0], ["Ga", "2a", 0, 0, 0.25], ["P", "2c", 0.5, 0.5, 0.25]], "relaxed_in": "r²SCAN", "before_relaxation": {"source": "a calculated one, made by putting other elements into a structure from the Materials Project or the Crystallography Open Database and relaxing it with the learned potential PET-OMat", "space_group": "P4/mcc", "cell": {"a": 6.526, "c": 5.287}, "sites": [["Hf", "8m", 0.1641, 0.3497, 0], ["Ga", "2a", 0, 0, 0.25], ["P", "2c", 0.5, 0.5, 0.25]]}}, "values": {"formation_energy_eV_per_atom": -0.791, "energy_above_hull_meV_per_atom": 30, "cohesive_energy_eV_per_atom": 6.07, "band_gap_eV": 0.0, "states_at_fermi_level_per_eV_per_atom": 0.36, "unenhanced_sommerfeld_coefficient_mJ_per_K2_per_mol_of_atoms": 0.85, "density_g_per_cm3": 12.16, "volume_Å3_per_atom": 18.54, "magnetic_order": "none", "formation_energy_with_spin_orbit_eV_per_atom": -0.791, "band_gap_with_spin_orbit_eV": 0.0, "states_at_fermi_level_with_spin_orbit_per_eV_per_atom": 0.36, "dimensions_of_bonding": 3, "is_polar": false, "nearest_neighbours_Å": {"Ga–Ga": 2.62, "P–P": 2.62, "Hf–P": 2.74}, "neighbours": {"Hf": "2 P at 2.74 Å, 2 Ga at 2.83 Å and 11 Hf at 2.88 to 3.55 Å", "Ga": "2 Ga at 2.62 Å and 8 Hf at 2.83 Å", "P": "2 P at 2.62 Å and 8 Hf at 2.74 Å"}, "lowest_mixture_of_other_formulas": [{"formula": "Hf5Ga3", "space_group": "P6_3/mcm", "share_of_atoms": 0.444, "formation_energy_eV_per_atom": -0.513, "structure_is_from": "the Materials Project"}, {"formula": "Hf2P", "space_group": "Pnnm", "share_of_atoms": 0.333, "formation_energy_eV_per_atom": -1.096, "structure_is_from": "the Materials Project"}, {"formula": "Hf3P", "space_group": "P4_2/n", "share_of_atoms": 0.222, "formation_energy_eV_per_atom": -0.86, "structure_is_from": "the Materials Project"}], "energy_above_that_mixture_meV_per_atom": -6}, "notes_on_the_results": {"notes": ["The formation energy is relative to hcp Hf, α-Ga and black P (measured enthalpies usually start from red P or else from white P, which lies higher).", "The crystal lies 30 meV per atom above another structure of this formula, one built by analogy with a form of Hf₄GaGe, in space group I422. That structure has a formation energy of −0.821 eV per atom and 18.5 Å³ per atom, and is listed with 6 atoms in its primitive cell. On its own mesh of k-points, that structure's gap is zero in r²SCAN.", "The relaxed crystal is itself among the listed phases, one from Alexandria.", "No lower state came from starting with parallel spins."]}, "run_times": {"relaxation_and_ground_state": ["r²SCAN single point, 5 runs (12 atoms): from 14 s (144 k-points, light settings) to 38 s (144 k-points, spin-polarised, light settings) on 4 vCPUs (Intel Xeon), summing to 2.2 min.", "r²SCAN relaxation, 2 runs (12 atoms, 5 steps): 11 s (384 k-points) and 13 s (160 k-points) on 16 vCPUs (Intel Xeon).", "r²SCAN single point with band energies (12 atoms, 180 k-points, bands at 118 k-points): 15 s on 16 vCPUs (Intel Xeon).", "r²SCAN single point with density of states (12 atoms, 108 k-points, 864-point k-mesh for the density of states): 17 s on 16 vCPUs (Intel Xeon).", "r²SCAN+SOC single point with density of states (12 atoms, 108 k-points, 864-point k-mesh for the density of states): 53 s on 16 vCPUs (Intel Xeon).", "Together these used 38 vCPU-minutes."]}}